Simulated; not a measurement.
{"formula": "BaPb2Se3", "space_group": "Immm", "property": "Bader charges", "method": {"name": "r²SCAN+rVV10, with Bader's analysis of the density", "program": "our DFT code", "known_error": "In our tests on over 100 crystals, our DFT code's and VASP's mean charges of an element differed by 0.01 e in the median, and by about 0.3 e at most, in perchlorates, where our DFT code's match a calculation with all the electrons."}, "notes": ["A Bader charge is not an oxidation state: in a salt it's usually smaller, and in an alloy it also counts how the atoms share the space.", "Our own script averages the atoms' charges, and gives any maximum of the density on a bond between two like atoms of a non-metal or metalloid to those atoms.", "The values leave out spin–orbit coupling.", "The remaining notes are on the crystal's structure and ground state.", "Without spin–orbit coupling, the gap in r²SCAN+rVV10 of a compound of Pb, Bi or Po can be far wider than the real one, as it is in PbTe and Bi₂Te₃.", "With spin–orbit coupling a gap in r²SCAN+rVV10 is usually too narrow, so it needn't be nearer the real one than the gap without."], "structure": {"cell": {"a": 4.444, "b": 6.312, "c": 13.39}, "sites": [["Ba", "2a", 0, 0, 0], ["Pb", "4i", 0, 0, 0.3337], ["Se", "2d", 0.5, 0, 0.5], ["Se", "4j", 0.5, 0, 0.1764]], "relaxed_in": "r²SCAN+rVV10", "starting_structure": "a calculated one from the Alexandria database"}, "values": {"mean_charges_e": {"Ba": 1.42, "Pb": 0.95, "Se": -1.11}, "mean_basin_volumes_Å3": {"Ba": 27.1, "Pb": 26.8, "Se": 35.7}}, "ground_state": {"method": "r²SCAN+rVV10", "program": "our DFT code", "energy_above_hull_meV_per_atom": 17, "magnetic_order": "none"}, "run_times": {"this_property": ["Our DFT code, r²SCAN+rVV10 single point with Bader charges (6 atoms, 192 k-points): 26 s on 4 vCPUs (Intel Xeon)."]}}